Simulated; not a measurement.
{"formula": "C16H14CuIN2S3", "space_group": "P-1", "property": "point defect", "of": {"defect": "H vacancy", "site_is_one_of": [["H", "2i", -0.0113, 0.1347, 0.1721], ["H", "2i", 0.0637, 0.3458, 0.6554], ["H", "2i", 0.1681, 0.1654, 0.8462], ["H", "2i", 0.1716, 0.6912, 0.5993], ["H", "2i", 0.178, 0.9241, 0.2019], ["H", "2i", 0.2038, 0.1995, 0.389], ["H", "2i", 0.2233, 0.9912, 0.8933], ["H", "2i", 0.2817, 0.344, 0.6453], ["H", "2i", 0.3033, 0.847, 0.7118], ["H", "2i", 0.3045, 0.4079, 0.9031], ["H", "2i", 0.3835, 0.3682, 0.1121], ["H", "2i", 0.3866, 0.5945, 0.2076], ["H", "2i", 0.4069, 0.8285, 0.8727], ["H", "2i", 0.4726, 0.7042, 0.4749]]}, "method": {"name": "HSE06 supercell at one k-point, with the atoms held where r²SCAN+rVV10 left them after a search in PBEsol, and corrected for its size", "program": "VASP 6.6.1, with our DFT code for the band gap and the permittivities, and pydefect 0.10.1 for the correction"}, "notes": ["Charges from +3 to −1 were calculated, in a supercell of 148 atoms whose images lie 11.8 Å apart. There, at one mean-value k-point, away from Γ, VASP relaxed ten defect structures with PBEsol, and then, with r²SCAN+rVV10, the best at each charge that the defect held. A relaxation stops, often at its first step in the second functional, once it is predicted to gain under 4 meV more in the first or 8 meV in the second, and that gain is counted. One that runs out of steps may have up to 50 meV left. The size correction (after Kumagai and Oba) uses a static permittivity of 3.7 to 4.3 by axis. Of the 14 sites that H has, only three were calculated.", "The remaining notes are on the crystal's structure and ground state.", "r²SCAN binds monovalent Cu in halides too weakly against divalent Cu and the metal, by 0.3 to 0.5 eV for each Cu atom in our tests against measurement. So it makes the real CuCl, CuBr and CuI unstable, and halides with less Cu too stable.", "r²SCAN+rVV10 puts Cu's and Ag's filled d levels too high, so such a compound's gap is typically 0.6 to 1.1 eV too narrow, and can close."], "caution": "Some of these results are doubtful; see the notes after them.", "values": {"host_band_gap_eV": 2.99, "stable_charges": [0, -1], "further_charges_may_be_stable": true, "transition_levels": [{"charges": "0/-1", "above_valence_band_eV": 1.75, "below_conduction_band_eV": 1.24}]}, "structure": {"cell": {"a": 8.14, "b": 10.329, "c": 11.171, "alpha": 74.34, "beta": 73.54, "gamma": 80.7}, "sites": [["N", "2i", 0.1749, 0.2622, 0.142], ["N", "2i", 0.2238, 0.5531, 0.7588], ["H", "2i", -0.0113, 0.1347, 0.1721], ["H", "2i", 0.0637, 0.3458, 0.6554], ["H", "2i", 0.1681, 0.1654, 0.8462], ["H", "2i", 0.1716, 0.6912, 0.5993], ["H", "2i", 0.178, 0.9241, 0.2019], ["H", "2i", 0.2038, 0.1995, 0.389], ["H", "2i", 0.2233, 0.9912, 0.8933], ["H", "2i", 0.2817, 0.344, 0.6453], ["H", "2i", 0.3033, 0.847, 0.7118], ["H", "2i", 0.3045, 0.4079, 0.9031], ["H", "2i", 0.3835, 0.3682, 0.1121], ["H", "2i", 0.3866, 0.5945, 0.2076], ["H", "2i", 0.4069, 0.8285, 0.8727], ["H", "2i", 0.4726, 0.7042, 0.4749], ["Cu", "2i", 0.005, 0.421, 0.1198], ["C", "2i", 0.123, 0.138, 0.1658], ["C", "2i", 0.1928, 0.3227, 0.5972], ["C", "2i", 0.222, 0.1787, 0.5861], ["C", "2i", 0.2227, 0.1373, 0.4794], ["C", "2i", 0.23, 0.0203, 0.1815], ["C", "2i", 0.2522, 0.0676, 0.6889], ["C", "2i", 0.2575, 0.0816, 0.8172], ["C", "2i", 0.2772, 0.9466, 0.6545], ["C", "2i", 0.2736, 0.6304, 0.6397], ["C", "2i", 0.3424, 0.268, 0.1318], ["C", "2i", 0.348, 0.4727, 0.8084], ["C", "2i", 0.405, 0.0272, 0.1689], ["C", "2i", 0.4277, 0.4421, 0.3755], ["C", "2i", 0.4439, 0.6371, 0.5697], ["C", "2i", 0.46, 0.1555, 0.1432], ["C", "2i", 0.4799, 0.5285, 0.2539], ["S", "2i", 0.2073, 0.4465, 0.4464], ["S", "2i", 0.2621, 0.9664, 0.5014], ["S", "2i", 0.4653, 0.1249, 0.8197], ["I", "2i", 0.1339, 0.6532, 0.0545]], "relaxed_in": "r²SCAN+rVV10", "starting_structure": "a measured one from the Crystallography Open Database"}, "ground_state": {"method": "r²SCAN+rVV10", "program": "our DFT code", "energy_above_hull_meV_per_atom": 220, "magnetic_order": "none"}, "notes_on_the_results": {"notes": ["VASP then ran HSE06 on two of the defect's structures and on the perfect cell, with the atoms held. Those are the states that were stable in r²SCAN or might become so, and the hybrid hasn't tested any other charge. The valence-band top is the perfect cell's highest level, moved by r²SCAN's step from its k-point to the true top, and the gap of 3.0 eV is HSE06's by our DFT code. These values leave out spin–orbit coupling, which narrows the ground state's gap by 0.02 eV.", "As the Fermi level rises through the gap, the defect's charge seems to go from 0 to −1. (0/−1) lies 1.75 eV above the valence-band top and 1.24 eV below the conduction-band bottom. No positive state was found to be stable in the gap.", "Counting from the valence-band top, the study from r²SCAN+rVV10's energies, in the same gap, has (0/−1) at 1.76 eV.", "At a charge of 0, with one unpaired electron and 73% of the atoms' spin on one C, its nearest C (at first 1.09 Å away) moves about 0.05 Å outwards. At a charge of −1, its nearest C (at first 1.09 Å away) moves about 0.1 Å inwards.", "It didn't settle on every site, so a lower one may have been missed.", "The study in r²SCAN has these doubts, which the hybrid hasn't tested. A separate search, for the crystal's doping limits, found this defect lower, with a formation energy at the valence-band top of 3.33 eV at a charge of −1, though perhaps on another site. So a stable charge or a level may be missing or wrong here.", "HSE06 often makes so wide a gap too narrow, by a few tenths of an eV or, in the widest, by over 2 eV, so levels may lie further from one edge or both than is given, and one just inside the true gap may be missed.", "The remaining notes are on the crystal's structure and ground state.", "Its volume ends 6% smaller than in the measured structure from which it began. The calculation leaves out thermal and zero-point expansion."], "on_the_method": {"known_error": "This sort of defect wasn't checked systematically, but donors' levels deeper than 0.1 eV were 0.3 eV from measured ones on average, and anion vacancies' 0.5 eV."}}, "run_times": {"this_property": ["Our DFT code, r²SCAN single point, 2 runs (74 atoms): 11 s (12 k-points) and 27 s (60 k-points) on 16 vCPUs (AMD EPYC).", "Our DFT code, r²SCAN single point with band energies, 3 runs (74 atoms): from 22 s (24 k-points, bands at 4 k-points) to 52 s (12 k-points, bands at 69 k-points) on 16 vCPUs, summing to 1.7 min.", "Our DFT code, HSE06 single point with band energies (74 atoms, 8 k-points, bands at 2 k-points): 7.5 min on 32 vCPUs (Intel Xeon).", "Our DFT code, r²SCAN DFPT Γ-point phonons, permittivity and Born charges with their ground state (74 atoms, 18 k-points, further k-points of its own for the field's response): 10 min on 16 vCPUs (Intel Xeon).", "pydefect, finite-size charge corrections, 9 runs: 2 to 6 s each on 4 vCPUs, summing to 31 s.", "Its runs, timed or not, include those on the perfect crystal, and the semilocal search for the defect's structures."]}}